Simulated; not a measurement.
{"film": "amorphous In–Zn oxide (In:Zn = 1:3)", "defect": "an oxygen vacancy", "method": "Plane-wave PAW DFT in VASP 6.6.1, with the potentials In_d, Ga_d_GW, Zn, O and H, at 450 eV, in a periodic amorphous cell of about 72 metal atoms, made self-consistent at the one k-point (¼, ¼, ¼). Each run begins with a rough one in PBEsol, which in a charged cell gives a BRMIX warning, as it starts from neutral atoms. Every run is a single point at a structure that r²SCAN relaxed in our DFT code, in a cell that a learned potential had quenched. A defect's structure is a minimum from a search about one site. It needn't be the lowest there, nor its charge the stable one. The cell has one defect for about 100 O, and a uniform background cancels any charge. Its O are matched to the perfect film's by the least movement, which also names any vacant site, and a distance from the defect is from the nearest of that site and its H. r²SCAN and LAK are meta-GGAs, and HSE06 is a screened hybrid. A shift is a core electron's binding energy, as XPS sees it, less its element's mean in the perfect cell. An initial-state shift has no hole, and is that of the depth of r²SCAN's 1s level, for the metals too. A shift with the hole comes from the cost in total energy of taking an electron from one atom's O 1s, In 3d, Ga 2p or Zn 2p shell and out of the cell, while the valence electrons relax, without spin, and the atoms and the other core electrons are held. That cost less the 1s level's depth is set against its mean over eight O, or two atoms of that metal, drawn at random from the perfect cell, and the difference is added to the initial-state shift. A defect's cell is aligned with the perfect one on the levels of the half of the atoms that lie furthest from the defect. The atoms described are any hydroxyl's O, the nearest metal to any H on metal and, where electrons are trapped, the nearby metal or pair of metals whose spheres gain most s electrons in r²SCAN. Beside an H, those must also match the metals that hold the electrons in our DFT code. If that leaves no O or no metal, the most changed one is added, which is that within 4 Å whose 1s level the defect moves most, up or down. In, Ga and Zn count as bonded to O within 2.65, 2.35 and 2.5 Å, and to H within 2.45, 2.2 and 2.25, and H to O within 1.3.", "film's_making": "The film is modelled by 7 cubic, periodic and stoichiometric cells of 153 atoms, with no surface and no hydrogen of their own. A learned potential cooled each from a melt, at 30 K/ps from 1,900 to 700 K, at no pressure. Most compositions were cooled more slowly, but those like this one then tend to crystallise. 3 more of this film's cells were dropped for beginning to crystallise. r²SCAN relaxed the cells to zero pressure, though a cube keeps a shear stress of about 1 GPa, and aged them: it put a vacancy (neutral, and +2) or a proton at each O, or a hydride beside each metal atom, relaxed, undid that and relaxed again, and kept any form that was over 0.04 eV lower with no O–O or metal–metal bond. A wider search can still find lower ones. A sputtered or ALD film isn't made so, and its structure may differ.", "known_errors": "An initial-state shift can have the wrong sign beside a defect: in our first 450 or so defects, r²SCAN's hole added 0.4 to 1.0 eV at a hydroxyl, and took 0.3 to 1.0 eV from a metal with trapped electrons, 0.2 ± 0.1 from a hydride's metal and 0.1 ± 0.2 from an O beside a vacancy. Beside a charged defect that was alone, with no free carriers, the shifts would be roughly 0.2 eV higher for each positive charge and lower for each negative one, which can be 100% of them, and that isn't added. The few drawn atoms leave the zero of the shifts with a hole unsure by about 0.04 eV, or 8% of a shift of 0.5 eV. In five defects' cells, a cutoff of 600 eV or four k-points moved r²SCAN's shifts by at most 0.01 eV, or 2% of their mean size. Between gases, such shifts were within about 5% of those of PySCF with all electrons, though each metal had only two or three gases. No larger cell was tried, and no second code has repeated a film.", "lab_check": "Against hydroxyls' measured O 1s shifts in eight crystalline hydroxides and oxyhydroxides, r²SCAN's were 14% (0.16 eV) off on average, mostly too small, which passes our bar of 25%. LAK's and HSE06's were 12% off. In amorphous InGaZnO₄, ZnGa₂O₄ and ZnAl₂O₄, seven separations of O 1s from a metal's line, less the same in that metal's own oxide, were 92% (0.23 eV) off in r²SCAN, which misses that bar, though the sources themselves scatter by 0.1 to 0.3 eV. The shifts of metal–metal bonds in GaSe and InSe had the right sign and were 33% too small, but are too few for a test. No shift at a vacancy or a hydride was checked.", "series": "XPS shifts: oxygen vacancies in amorphous In–Zn oxide (In:Zn = 1:3)", "cell": {"name": "cell 2, site 122", "atoms_with_no_defect": "In18 Zn54 O81", "side_Å": 12.27, "film's_density_g/cm³": 6.03}, "charge": "0", "metals_about_the_vacant_site_in_the_perfect_film": "In2Zn2", "atoms_within_4_Å_of_the_defect_or_described_below,_by_their_numbers_in_this_cell,_xyz_in_Å": "the vacant site: 0.00 0.00 0.00; In 17: 0.37 -0.71 1.14; Zn 66: 1.68 -0.17 -1.29; O 95: -1.77 -0.86 1.78; In 1: 0.08 2.59 0.72; O 144: -0.14 2.27 -1.57; O 114: -1.97 1.99 0.66; O 99: 2.06 1.99 0.92; O 103: -1.24 -0.53 -2.79; O 78: 1.72 -2.10 -1.57; O 94: 0.95 0.10 3.07; O 93: 0.17 -2.91 1.41; Zn 25: -3.09 0.32 0.95; Zn 62: -2.55 -1.25 -1.61; Zn 20: 0.07 -1.90 -2.71; Zn 59: -0.26 1.16 -3.20; Zn 28: -2.16 2.31 -1.31; O 148: 2.77 -1.26 1.65; Zn 64: -1.89 -2.80 1.29; Zn 22: 0.71 -3.54 -0.48; Zn 24: 2.81 0.63 2.31; O 137: 1.58 0.52 -3.30; O 98: 3.55 0.37 -1.02; O 141: -2.90 -2.70 -0.38", "about_this_form": ["In r²SCAN this form's highest filled level lies 0.3 to 0.7 eV under the conduction edge. ", "The film doesn't go back once this defect is undone, so its changes include a lasting rearrangement."], "atoms": [{"line": "O 1s of atom 137", "is": "the most changed O within 4 Å", "neighbours_(and_how_many_O_each_metal_has)": "Zn at 1.95 Å (4 O), Zn at 2.00 Å (4 O), Zn at 2.02 Å (4 O), Zn at 2.12 Å (3 O)", "from_the_defect_Å": 3.7, "in_the_perfect_film": "Zn at 1.94 Å (4 O), Zn at 1.99 Å (4 O), Zn at 2.00 Å (4 O), Zn at 2.22 Å (5 O)", "moved_from_there_Å": 0.37, "initial-state_shift_in_r²SCAN_eV": 0.23, "of_which_the_change_from_the_perfect_film_eV": 0.49, "shift_with_the_hole_eV": {"r²SCAN": 0.15, "LAK": 0.13, "HSE06": 0.12}}, {"line": "In 3d of atom 17", "is": "a metal with a share of the trapped electrons", "neighbours": "O at 2.17, 2.22, 2.24 and 2.52 Å; nearest metal Zn at 2.82 Å", "from_the_defect_Å": 1.39, "in_the_perfect_film": "O at 2.07, 2.09, 2.12, 2.14 and 2.17 Å; nearest metal Zn at 3.05 Å", "moved_from_there_Å": 0.72, "s_electrons_gained_in_r²SCAN": 0.17, "initial-state_shift_in_r²SCAN_eV": 0.39, "of_which_the_change_from_the_perfect_film_eV": 0.31, "shift_with_the_hole_eV": {"r²SCAN": -0.24, "LAK": -0.24, "HSE06": -0.3}}], "other_atoms_within_4_Å": {"columns": "the atom (and its neighbours), its distance from the defect in Å, its initial-state shift in r²SCAN, and the change in that from the perfect film, in eV", "rows": ["Zn 66 (3 O) 2.12 0.71 0.30", "O 95 (InZn3) 2.65 0.07 -0.10", "In 1 (5 O, was 6 O) 2.69 0.34 0.24", "O 144 (In2Zn2, was In3Zn) 2.76 0.18 0.22", "O 114 (In2Zn2) 2.87 0.29 0.26", "O 99 (In2Zn2) 3.01 0.29 0.34", "O 103 (Zn4) 3.10 0.36 0.05", "O 78 (InZn3) 3.13 -0.08 -0.15", "O 94 (InZn3, was InZn4) 3.22 0.05 -0.07", "O 93 (In2Zn2) 3.24 0.54 -0.04", "Zn 25 (4 O) 3.24 -0.04 0.09", "Zn 62 (4 O) 3.27 0.44 0.24", "Zn 20 (4 O) 3.31 0.16 0.01", "Zn 59 (4 O) 3.41 -0.09 -0.02", "Zn 28 (4 O, was 5 O) 3.42 0.19 0.56", "O 148 (InZn4, was InZn3) 3.47 0.13 -0.17", "Zn 64 (4 O) 3.62 -0.04 -0.03", "Zn 22 (4 O) 3.64 0.42 -0.01", "Zn 24 (5 O) 3.69 0.38 0.13", "O 98 (InZn3) 3.71 0.29 0.23", "O 141 (InZn3) 3.98 0.15 0.12"]}, "initial-state_shifts_in_r²SCAN_of_the_cell's_80_O": {"mean_change_from_the_perfect_film_of_the_12_within_4_Å_eV": 0.1, "greatest_eV": {"here": 0.61, "at_the_same_sites_in_the_perfect_film": 0.61}, "number_over_+0.8_eV": {"here": 0, "at_the_same_sites_in_the_perfect_film": 0}}, "mean_seconds_for_one_hole_on_16_vCPUs,_with_the_last_two_starting_from_r²SCAN's_orbitals": {"the start in PBEsol": 185, "r²SCAN": 372, "LAK": 458, "HSE06": 2183}, "run_times": ["r²SCAN ground state, with core levels and field gradients, in VASP, 2 runs (152 to 153 atoms): 330 to 511 s each on 16 vCPUs (AMD EPYC, Intel Xeon).", "single points with a core hole in r²SCAN, then LAK, then HSE06, in VASP, 2 runs (152 atoms): 2,773 to 3,629 s each on 16 vCPUs (Intel Xeon).", "LAK ground state, with core levels and field gradients, in VASP (152 atoms): 620 s on 16 vCPUs (AMD EPYC).", "HSE06 ground state, with core levels and field gradients, in VASP (152 atoms): 3,361 s on 16 vCPUs (AMD EPYC)."]}